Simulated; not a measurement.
{"formula": "C17H15BrOS", "space_group": "P2_1", "property": "spin–orbit splittings at the band edges", "method": {"name": "r²SCAN with spin–orbit coupling", "program": "dft", "known_error": "In our tests on 11 semiconductors with no atom heavier than tellurium, r²SCAN's split-off energies were typically 5% under the measured ones (in Carrier and Wei, arXiv:cond-mat/0403409), while its gaps are usually too narrow, and its spin splittings have had only one test against measurement (Sakano et al., arXiv:1205.3005)."}, "notes": ["The bands, and so the gap, were made self-consistent with spin–orbit coupling, with no atom moved.", "Coordinates of k are in the reciprocal axes of the conventional cell.", "The remaining notes are on the crystal's structure and ground state.", "In a crystal of molecules, the gap in r²SCAN+rVV10 was typically 35 to 45% narrower than by G₀W₀ in our tests."], "structure": {"cell": {"a": 5.111, "b": 10.43, "c": 13.313, "beta": 99.36}, "sites": [["C", "2a", -0.0017, 0, 0.3098], ["C", "2a", 0.0305, 0.3196, 0.2481], ["C", "2a", 0.0621, 0.6312, 0.5394], ["C", "2a", 0.0922, 0.1568, 0.8731], ["C", "2a", 0.0754, 0.7721, 0.1186], ["C", "2a", 0.0799, 0.875, 0.1847], ["C", "2a", 0.1284, 0.5243, 0.6025], ["C", "2a", 0.1752, 0.0662, 0.2612], ["C", "2a", 0.1814, 0.6511, 0.4544], ["C", "2a", 0.2321, 0.9853, 0.1802], ["C", "2a", 0.2382, 0.786, 0.045], ["C", "2a", 0.3187, 0.4378, 0.5775], ["C", "2a", 0.3695, 0.5642, 0.4323], ["C", "2a", 0.3958, -0.005, 0.1062], ["C", "2a", 0.3981, 0.8946, 0.0377], ["C", "2a", 0.4396, 0.4573, 0.4928], ["C", "2a", 0.4352, 0.4016, 0.0452], ["H", "2a", 0.0347, 0.1106, 0.799], ["H", "2a", 0.0341, 0.8117, 0.8339], ["H", "2a", 0.073, 0.0871, 0.9324], ["H", "2a", 0.0886, 0.1976, 0.4443], ["H", "2a", 0.0963, 0.4172, 0.2669], ["H", "2a", 0.1317, 0.7954, 0.7114], ["H", "2a", 0.1246, 0.7325, 0.405], ["H", "2a", 0.3014, 0.1834, 0.8796], ["H", "2a", 0.2429, 0.7082, -0.009], ["H", "2a", 0.2638, 0.4638, 0.0236], ["H", "2a", 0.3733, 0.3548, 0.6253], ["H", "2a", 0.4143, 0.8901, 0.5259], ["H", "2a", 0.3635, 0.3071, 0.0632], ["H", "2a", 0.5193, 0.0791, 0.1032], ["H", "2a", 0.5488, 0.4394, 0.1159], ["O", "2a", 0.0618, 0.3833, 0.737], ["S", "2a", 0.3158, 0.2177, 0.2881], ["Br", "2a", 0.468, 0.0912, 0.6846]], "relaxed_in": "r²SCAN+rVV10", "starting_structure": "a measured one from the Crystallography Open Database"}, "values": {"r²SCAN_gap_without_the_coupling_eV": 2.69, "r²SCAN_gap_with_the_coupling_eV": 2.69, "valence_top_at": "zone-boundary point k = (0.5, 0, −0.5)", "conduction_bottom_at": "near k = (0, 0.33, 0)", "valence_spin_splitting_meV": 0, "valence_spin_splitting_coefficient_α_eV_Å": "under 0.05", "conduction_spin_splitting_meV": 3}, "ground_state": {"method": "r²SCAN+rVV10", "program": "dft", "energy_above_hull_meV_per_atom": 167, "magnetic_order": "none"}, "notes_on_the_results": {"notes": ["Without the coupling, neither edge is a threefold level that lies clear of the other bands, so no split-off energy is given.", "Spins at the valence edge: the band's two branches lie within 1 meV of each other. Near the zone-boundary point k = (0.5, 0, −0.5) they have no splitting that is linear in k, or one with a coefficient under 0.05 eV Å. The fit gives about 0.010, which is too small to be resolved here.", "Spins at the conduction edge: the band's two branches lie 2.8 meV apart. The edge lies 0.100 Å⁻¹ from the zone-boundary point k = (0, 0.5, 0), where time reversal makes them meet, and 2.9 meV lower than the band there. That is more than the splitting, so the edge has been moved by something else, and no linear coefficient describes it.", "The remaining notes are on the crystal's structure and ground state.", "Its volume ends 7% smaller than in the measured structure from which it began. The calculation leaves out thermal and zero-point expansion."]}, "run_times": {"this_property": ["r²SCAN single point, 2 runs (70 atoms): 20 s (16 k-points) and 51 s (56 k-points) on 16 vCPUs (Intel Xeon).", "r²SCAN single point with band energies, 3 runs (70 atoms, 16 k-points): from 31 s (bands at 9 k-points) to 66 s (bands at 41 k-points) on 16 vCPUs (Intel Xeon), summing to 2.6 min.", "r²SCAN+SOC single point with band energies (70 atoms, 16 k-points, with a search for the band edges over many further k-points): 6.0 min on 16 vCPUs (Intel Xeon).", "Together these used 2.6 vCPU-hours."]}}